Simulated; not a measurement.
{"formula": "Sr2Pt6SiP", "space_group": "R-3m", "property": "electric field gradients and quadrupole couplings", "method": {"name": "r²SCAN", "program": "dft", "known_error": "In our tests on 74 crystals, 83 quadrupole couplings of various elements lay typically 10% from the measured ones, and within 25% four times in five, though small ones can be far off."}, "notes": ["The gradients are for atoms at rest. Vzz is the tensor's principal value of largest size. A coupling is the size of eQVzz/h, for the isotope's tabulated quadrupole moment Q (Stone, IAEA, INDC(NDS)-0833, 2021).", "Spin–orbit coupling is left out, which can move the gradients at and beside Pt. In our tests it moved some heavy elements' by next to nothing, and Bi's in Bi₂Se₃ by over half."], "caution": "Some of these results are doubtful; see the notes after them.", "values": {"sites": {"Sr": {"Vzz_1e21_V_per_m2": -3.13, "asymmetry": 0.0, "Vzz_axis": "along c (towards a neighbouring P)", "isotope": "87Sr", "quadrupole_coupling_size_MHz": 23.1, "highest_NQR_line_MHz": 3.85}, "Pt": {"Vzz_1e21_V_per_m2": null}, "Si": {"Vzz_1e21_V_per_m2": -4.55, "asymmetry": 0.0}, "P": {"Vzz_1e21_V_per_m2": 0.86, "asymmetry": 0.0}}}, "structure": {"cell": {"a": 6.515, "c": 16.121}, "sites": [["Sr", "6c", 0, 0, 0.288], ["Pt", "18h", 0.1395, 0.8605, 0.1134], ["Si", "3a", 0, 0, 0], ["P", "3b", 0, 0, 0.5]], "relaxed_in": "r²SCAN", "starting_structure": "a calculated one from the Alexandria database"}, "ground_state": {"method": "r²SCAN", "program": "dft", "energy_above_hull_meV_per_atom": 34, "magnetic_order": "none"}, "notes_on_the_results": {"notes": ["In 10²¹ V/m², Vzz comes out as −19.3 (asymmetry 0.99) at Pt. That isn't given as a value, since it's what is left of large parts that cancel, on which our codes have disagreed.", "At Si and P, a coarser mesh of k-points may change the gradient by up to a quarter, or by 0.04 × 10²¹ V/m² where it is small.", "Where the asymmetry is near 1, Vzz's sign and axis say little."]}, "run_times": {"this_property": ["r²SCAN single point with electric field gradients, 2 runs (10 atoms): 9 s (1,024 k-points) and 17 s (13×13×13 k-mesh) on 16 vCPUs (AMD EPYC)."]}}